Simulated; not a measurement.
{"formula": "Ba4Te3S", "space_group": "Pmmm", "property": "lattice thermal conductivity", "of": {"temperature_K": 600}, "method": {"name": "the phonons' Boltzmann equation with three-phonon, four-phonon and isotope scattering, and wave-like tunnelling between branches, on forces from r²SCAN+rVV10", "program": "The DFT code, phono3py 4.13 and FourPhonon 1.3, with our own scripts for the force constants", "known_error": "In our tests near 300 K, some in PBEsol, crystals that were too anharmonic for this method or had imaginary modes came out at 0.3 to 4 times the measured value."}, "notes": ["Te and S are ordered here on sites with like surroundings, over which a real sample may mix them at random. The conductivity is the ordered model's. Scattering by disorder is left out, so the disordered alloy's may be several times lower, above all where it mixes unlike masses.", "An element's sites are numbered in the order in which the structure lists them.", "Wavevectors q are in the reciprocal axes of the conventional cell.", "The values leave out spin–orbit coupling.", "The remaining notes are on the crystal's structure and ground state.", "The gap in r²SCAN+rVV10 is typically 20 to 30% too narrow, by our tests.", "With spin–orbit coupling a gap in r²SCAN+rVV10 is usually too narrow, so it needn't be nearer the real one than the gap without."], "caution": "Some of these results are doubtful; see the notes after them.", "structure": {"cell": {"a": 4.831, "b": 6.895, "c": 9.742}, "sites": [["Ba", "1a", 0, 0, 0], ["Ba", "1c", 0, 0, 0.5], ["Ba", "2t", 0.5, 0.5, 0.2701], ["Te", "1e", 0, 0.5, 0], ["Te", "2s", 0.5, 0, 0.2527], ["S", "1g", 0, 0.5, 0.5]], "relaxed_in": "r²SCAN+rVV10", "starting_structure": "a calculated one from the Open Quantum Materials Database"}, "values": {"conductivity_W_per_m_K": null}, "ground_state": {"method": "r²SCAN+rVV10", "program": "dft", "energy_above_hull_meV_per_atom": 41, "magnetic_order": "none"}, "notes_on_the_results": {"notes": ["The conductivity isn't settled, since at 600 K the calculated widths of its phonons are on average 12.4% of their frequencies, and we trust this perturbation theory only up to 8%. Without four-phonon scattering, whose calculated rates are unsure once they are so high, the mean width would be 6.0%. The fitted force constants give no imaginary phonon.", "The solution itself came to 0.97 W/(m K), as a mean over directions. That and the figures below may be far off, and count as no values. In our tests, crystals that were too anharmonic mostly came out at 0.4 to 0.9 times their measured conductivities, but CuI at 4 times. The force constants were fitted to the forces in 140 randomly displaced supercells, with Born charges found by perturbation theory with r²SCAN.", "By direction, the solution came to 0.92 W/(m K) along a, 1.09 along b and 0.90 along c.", "The heat capacity is 1.02 MJ/(m³ K). In displacements as large as classical thermal motion's, the cubic forces are 28% of the harmonic ones. The strongest bonds set that figure, which says little of a loosely held atom. Over all the modes, most of which carry little heat, the phonons' widths are on average 12.4% of their frequencies, and would be 6.0% without four-phonon scattering. Four-phonon collisions make 33% of the scattering of those that carry the heat.", "Half of the heat is carried by phonons below 47 cm⁻¹, and nine tenths below 87, in a spectrum that reaches 195. Half is carried by free paths of over 5.5 nm, in modes that hold 3.7% of the heat capacity. Half is carried by phonons that are faster than 1.6 km/s, and half by those that live longer than 3.3 ps. These medians follow whichever modes still carry the heat, so more scattering can raise them.", "By frequency, in steps of 20 cm⁻¹ from zero, the shares of the heat are 24, 18, 25, 19, 9 and 3%, with 2% above 120. By branch, counted from the lowest at each wavevector, the first 6 carry 22, 15, 15, 9, 5 and 4%, and the other 18 together 31%.", "These are the 8 modes with the largest shares of the heat on this mesh of 1,155 wavevectors, each with its number of equivalent wavevectors, its frequency, speed and lifetime, and their joint share: branch 1 at q = (0, 1/11, 0), ×2, 7 cm⁻¹, 1.6 km/s, 210 ps, 2.6%; branch 2 at q = (0, 1/11, 0), ×2, 7 cm⁻¹, 1.6 km/s, 210 ps, 2.6%; branch 1 at q = (1/15, 1/11, 1/7), ×8, 13 cm⁻¹, 1.6 km/s, 58 ps, 2.4%; branch 1 at q = (1/15, 0, 0), ×2, 7 cm⁻¹, 1.6 km/s, 160 ps, 2.1%; branch 1 at q = (0, 0, 1/7), ×2, 8 cm⁻¹, 1.6 km/s, 120 ps, 1.8%; branch 1 at q = (1/15, 2/11, 1/7), ×8, 18 cm⁻¹, 1.6 km/s, 49 ps, 1.6%; branch 3 at q = (0, 0, 1/7), ×2, 17 cm⁻¹, 3.5 km/s, 22 ps, 1.5%; branch 3 at q = (1/15, 0, 0), ×2, 16 cm⁻¹, 3.4 km/s, 21 ps, 1.3%. The modes nearest Γ also stand for the longer waves that the mesh misses, so their shares, and those of the lowest frequencies, depend on the mesh. The four-phonon rates are sampled at random, so the lifetime and share of a mode that is scattered mostly that way can be far off.", "It would be 59% higher without four-phonon scattering, the same with one isotope of each element, and the same by relaxation times, which treat every collision as resisting the flow. Tunnelling between modes gives 22% of it, or 0.21 W/(m K), which is left out of the shares of the heat above. Our own correction for the longest sound waves, which phono3py's mesh samples poorly, gives 7% of the conductivity. In grains of 100 nm, whose walls scatter every phonon, it is 0.84 W/(m K), or 87% as much. That includes 0.21 W/(m K) of tunnelling, which was calculated again with the walls' scattering added to the modes' widths. Of the heat in those grains, tunnelling aside, half is carried below 54 cm⁻¹ and nine tenths below 91, and the lowest three branches carry 43%. With tunnelling, the conductivity within such a grain is 0.81 W/(m K) along a, 0.91 along b and 0.78 along c. Tunnelling isn't calculated again for the mean values without four-phonon scattering and with one isotope of each element, but is held at 0.21 W/(m K).", "By the fitted force constants, the lowest optical mode at Γ is 38 cm⁻¹, moving the atoms mostly along b, with 86% of its kinetic energy on Ba (78% on Ba2); and the lowest mode of the waves that double the cell, at q = (0, 0, 1/2), is 26 cm⁻¹, moving the atoms mostly along b, with 78% of its kinetic energy on Ba (52% on Ba2 and 26% on Ba3) and 21% on Te (21% on Te2). Under 40 cm⁻¹ the fit can be off by tens of cm⁻¹, and can hide a weak instability. A mode can be low because its atoms are heavy, so these shares needn't show which atom is held most loosely.", "At 600 K its phonons are strongly damped. Heat then also shifts their frequencies, which is left out, and can change the value by a third or more.", "A separate calculation of its harmonic spectrum, by frozen waves, found no imaginary mode at its own wavevectors.", "The remaining notes are on the crystal's structure and ground state.", "The crystal's relaxation began in space group Pmm2 with 8 atoms in the primitive cell, and ended within 0.03 Å of the higher symmetry of space group Pmmm.", "Another structure of this formula, one from Alexandria in space group P2/c, lies 9 meV per atom below the crystal."]}, "run_times": {"this_property": ["Drawing of randomly displaced supercells: 1 s on 4 vCPUs (Intel Xeon).", "r²SCAN+rVV10 single point, 138 runs: from 5 s (24 atoms, 2×2×2 k-mesh) to 32 s (40 atoms, 8 k-points) on 16 vCPUs, summing to 27 min.", "r²SCAN+rVV10 single point, 6 runs (32 atoms, 4 k-points): 17 to 19 s each on 4 vCPUs (AMD EPYC), summing to 1.8 min.", "r²SCAN DFPT permittivity and Born charges with their ground state (8 atoms, 48 k-points, further k-points of its own for the field's response): 33 s on 16 vCPUs (AMD EPYC).", "phono3py and FourPhonon, phonon Boltzmann transport with three-phonon scattering and randomly sampled four-phonon processes, after a fit of force constants to given forces (8 atoms, 1,155 three-phonon q-points): 2.7 min on 16 vCPUs (Intel Xeon).", "Together these used 8.2 vCPU-hours."]}}